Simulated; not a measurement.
{"material": "amorphous SiO₂/largely crystalline HfO₂ with an oxide layer of 75% Sc and 25% Be", "family": "dipole layers between amorphous silica and largely crystalline hafnia", "design": {"dopant": "Be", "codopant": "Sc", "share": 75}, "added_cations_1e14_per_cm2": {"Be": 1.81, "Sc": 5.44}, "method": "Learned potentials made this structure. NEP89 quenched the two films, and PET-MAD relaxed them, and then, with every mass set to 25 u, melted the middle of the stack at 5000 K, held it at 3200 K for 4.5 ps, cooled it to 1400 K in 9 ps and then to 100 K, and relaxed it. r²SCAN at 500 eV (PAW, Γ point, dipole correction) then relaxed it for up to 12 steps, towards 0.12 eV/Å. Atoms tagged 0 stayed where the potentials put them, and those tagged 2 moved as one body. The undoped stacks' and crystalline oxides' values were calculated beforehand in the DFT code, with the same PAW files. A threshold shift is the vacuum step of a blank, which is the same stack with a layer of HfO₂, less this stack's.", "check_against_measurements": "This method missed its check: for six elements, differences between mean shifts were 0.32 V off, where 0.25 was allowed and predicting no change gives 0.44. That supports a large change's direction, and not its size. The other quantities are unchecked. No measured shift was compared for Be. Measured with Sc alone, in other stacks: −0.05 V for a whole film of its oxide, with fixed charge taken out (Adachi et al., ECS Transactions 11(4), 157, 2007).", "limits": "There is no silicon channel, gate metal or fixed charge, and the layer was put at the interface by hand. The potentials have no explicit long-range electrostatics. PET-MAD's energies favour large dipoles more than r²SCAN's do, so it probably exaggerates differences between layers. The slab's free faces can set its gap. The melt's height is fixed by an assumed volume for each oxide, which the added thickness mostly repeats.", "note": "This is one small glass. Its step scatters from glass to glass by 0.6 to 1.2 V, depending on the layer, so only the mean of many is a prediction. A state's shares are as the DFT code divides it among the atoms, and another division would give other shares.", "zero_of_the_shifts": "The blank only adds HfO₂ to HfO₂, which should shift nothing, yet its vacuum step lies 0.26 ± 0.05 V from that of the stack with no layer, for an unknown cause. So the zero of these shifts is unsure by about that much, and those from the blank were mostly more negative than the measured ones. This layer's mean shift is negative from the blank and positive from the stack with no layer, so the calculation doesn't show which way it moves a threshold.", "threshold_shift_of_all_cells_V": {"mean": -0.103, "standard_error": 0.061, "cells": 128, "mean_from_the_stack_with_no_layer": 0.162}, "r2SCAN": {"vacuum_step_hafnia_less_silica_eV": -2.758, "slab_gap_eV": 3.678, "highest_filled_state_shares": {"Si": 0.02, "O": 0.94, "Hf": 0.0, "Be": 0.0, "Sc": 0.04}, "lowest_empty_state_shares": {"Si": 0.0, "O": 0.41, "Hf": 0.37, "Be": 0.01, "Sc": 0.21}, "threshold_shift_V": 0.453, "largest_force_left_eV_per_angstrom": 0.112, "dopants": {"Be": {"effective_coordination_number": 2.99, "oxygen_bond_angstrom": 1.534, "share_of_its_oxygens_on_Si": 0.17, "share_of_its_oxygens_on_Hf": 1.0}, "Sc": {"effective_coordination_number": 4.48, "oxygen_bond_angstrom": 2.048, "share_of_its_oxygens_on_Si": 0.42, "share_of_its_oxygens_on_Hf": 0.58}}, "Si_O_Si_bridges": 39, "oxygens_on_one_Si": 18, "O_O_bonds": 0}, "structure_from_the_learned_potentials": {"cell_angstrom": [10.5, 10.5, 29.0], "elements": "Si O Si Si Si O O Si O O Si O O O O O Si O Si O O O O Si O Si Si O O O O Si O O O Si Si Si O O O Si Si Si Si O Si O O O O O O Si O O Si O O O O O O O O O Si O O Si O O Hf Hf O O O O Hf O Hf O O O O O O O Hf O O O O Hf Hf O O O Hf Hf O O Hf Hf O O O Hf O O O O O O O Hf Hf O Hf O O O O O O O O Hf O Hf O Hf Hf O O Hf O Hf O Hf O Hf Hf O O O Be Sc O O O O Sc Sc Sc O Sc O Be Sc O O O", "tags": "0001010000011000011101010110001101000011101101101010110000110100111010112122212111221112112122221221222122112211222122111122111212112112212211111111111111111111111", "positions_angstrom": [[4.517, 4.554, 6.479], [3.075, 4.313, 7.172], [4.161, 9.939, 6.496], [6.1, 6.657, 16.041], [8.043, 7.101, 6.562], [4.315, 0.265, 10.466], [4.951, 3.144, 5.823], [3.866, 0.668, 8.977], [1.1, 3.578, 8.839], [8.564, 9.489, 8.928], [5.426, 1.963, 6.84], [9.952, 9.548, 11.219], [9.534, 2.667, 12.993], [9.339, 2.092, 8.567], [1.422, 2.11, 6.732], [8.844, 5.83, 5.965], [1.598, 0.598, 7.313], [5.45, 8.581, 13.415], [4.287, 0.817, 11.987], [8.177, 0.95, 10.819], [9.036, 8.365, 6.624], [3.93, 4.65, 11.315], [6.899, 2.22, 7.405], [0.028, 5.46, 14.681], [2.257, 0.732, 8.791], [5.536, 5.032, 11.284], [8.502, 9.892, 10.497], [7.51, 6.721, 8.059], [4.508, 1.939, 8.194], [8.569, 0.456, 6.671], [0.68, 10.251, 13.535], [1.943, 7.168, 13.549], [5.689, 4.797, 7.586], [8.947, 8.949, 13.635], [2.621, 10.382, 6.277], [6.006, 6.187, 8.358], [9.541, 4.578, 6.681], [8.461, 1.982, 7.186], [5.752, 6.029, 12.578], [5.793, 5.913, 9.935], [0.742, 7.786, 12.685], [9.264, 9.726, 7.46], [3.066, 3.631, 12.214], [3.508, 2.923, 15.156], [1.624, 3.633, 7.286], [3.467, 0.008, 13.131], [10.305, 9.146, 12.734], [5.227, 0.574, 6.025], [6.488, 3.753, 11.468], [0.638, 4.596, 6.422], [1.453, 3.823, 12.124], [5.017, 7.252, 7.637], [3.35, 7.027, 12.79], [4.877, 7.113, 13.362], [9.304, 4.631, 8.314], [4.519, 5.859, 5.488], [5.155, 7.275, 6.011], [0.322, 10.137, 7.505], [9.966, 6.743, 15.434], [5.828, 0.933, 12.5], [6.736, 7.377, 5.627], [7.249, 7.176, 15.107], [4.384, 8.617, 5.59], [4.37, 9.854, 8.136], [10.438, 4.074, 15.592], [9.724, 3.764, 10.751], [10.343, 3.871, 12.249], [8.979, 3.137, 6.164], [3.529, 3.719, 13.765], [10.008, 3.449, 9.199], [3.425, 2.158, 11.732], [9.908, 5.138, 13.185], [3.66, 2.996, 21.992], [2.135, 6.718, 19.367], [8.903, 1.585, 21.506], [3.662, 1.624, 23.466], [1.913, 4.114, 21.689], [7.326, 0.157, 19.755], [0.161, 2.999, 21.987], [7.275, 2.86, 19.837], [5.612, 1.619, 19.357], [0.182, 7.694, 19.71], [5.408, 1.585, 21.506], [3.658, 6.884, 23.437], [1.682, 2.431, 17.744], [2.306, 10.23, 18.66], [4.976, 10.345, 18.537], [1.915, 9.371, 21.678], [5.255, 6.596, 19.35], [2.23, 1.827, 15.23], [7.16, 4.444, 23.51], [9.144, 5.312, 18.104], [3.657, 4.442, 23.512], [0.164, 8.254, 21.958], [5.408, 5.592, 23.076], [8.909, 4.111, 21.695], [1.599, 5.788, 14.315], [3.666, 9.68, 23.496], [8.913, 0.329, 23.084], [2.279, 10.297, 14.65], [5.408, 4.112, 21.7], [0.162, 4.444, 23.504], [7.163, 8.25, 21.962], [3.424, 4.028, 18.303], [0.16, 6.884, 23.43], [5.406, 6.839, 21.484], [3.557, 2.37, 19.716], [8.72, 6.896, 19.255], [5.418, 9.368, 21.681], [1.913, 6.844, 21.48], [3.559, 9.649, 16.42], [3.833, 5.242, 19.95], [7.158, 1.626, 23.467], [0.165, 9.682, 23.496], [0.162, 1.625, 23.457], [6.862, 9.532, 18.092], [3.664, 8.251, 21.959], [7.158, 6.884, 23.438], [7.353, 3.984, 17.858], [3.719, 7.959, 19.834], [9.11, 2.658, 17.756], [6.991, 5.544, 19.26], [8.904, 6.84, 21.48], [7.167, 9.681, 23.501], [6.376, 5.24, 16.657], [1.556, 4.935, 18.693], [7.17, 9.816, 16.067], [1.912, 5.592, 23.068], [7.001, 8.033, 19.696], [7.158, 2.998, 21.993], [0.092, 2.746, 19.899], [3.391, 7.669, 16.449], [8.91, 5.592, 23.071], [3.778, 6.166, 17.795], [1.746, 7.73, 17.583], [5.415, 0.33, 23.085], [1.916, 1.588, 21.504], [8.829, 1.494, 19.404], [8.913, 9.369, 21.678], [1.916, 0.33, 23.082], [6.955, 1.244, 17.691], [1.63, 1.387, 19.496], [6.579, 1.289, 15.683], [2.264, 8.203, 14.793], [7.372, 9.027, 11.245], [4.719, 6.69, 15.046], [1.485, 1.462, 16.564], [6.997, 9.656, 13.001], [8.828, 8.442, 17.784], [3.338, 3.985, 16.32], [7.824, 1.103, 14.096], [4.763, 1.915, 15.33], [9.247, 2.42, 14.935], [0.1, 3.972, 17.752], [0.49, 9.28, 18.017], [10.383, 0.211, 19.273], [8.726, 8.27, 15.541], [7.59, 3.037, 15.795], [3.616, 10.087, 17.911], [7.499, 2.179, 12.102], [0.766, 0.11, 16.383], [5.651, 7.73, 17.288], [5.376, 3.288, 18.178]]}, "structure_after_r2SCAN": {"cell_angstrom": [10.5, 10.5, 29.0], "elements": "Si O Si Si Si O O Si O O Si O O O O O Si O Si O O O O Si O Si Si O O O O Si O O O Si Si Si O O O Si Si Si Si O Si O O O O O O Si O O Si O O O O O O O O O Si O O Si O O Hf Hf O O O O Hf O Hf O O O O O O O Hf O O O O Hf Hf O O O Hf Hf O O Hf Hf O O O Hf O O O O O O O Hf Hf O Hf O O O O O O O O Hf O Hf O Hf Hf O O Hf O Hf O Hf O Hf Hf O O O Be Sc O O O O Sc Sc Sc O Sc O Be Sc O O O", "tags": "0001010000011000011101010110001101000011101101101010110000110100111010112122212111221112112122221221222122112211222122111122111212112112212211111111111111111111111", "positions_angstrom": [[4.517, 4.554, 6.479], [3.075, 4.313, 7.172], [4.161, 9.939, 6.496], [5.982, 6.953, 15.932], [8.043, 7.101, 6.562], [4.327, 0.308, 10.478], [4.951, 3.144, 5.823], [3.866, 0.668, 8.977], [1.1, 3.578, 8.839], [8.564, 9.489, 8.928], [5.426, 1.963, 6.84], [9.948, 9.61, 11.115], [9.508, 2.893, 13.084], [9.339, 2.092, 8.567], [1.422, 2.11, 6.732], [8.844, 5.83, 5.965], [1.598, 0.598, 7.313], [5.372, 8.816, 13.269], [4.249, 1.004, 11.933], [8.075, 0.894, 10.983], [9.036, 8.365, 6.624], [3.905, 4.824, 11.262], [6.899, 2.22, 7.405], [-0.033, 5.734, 14.58], [2.257, 0.732, 8.791], [5.512, 5.179, 11.3], [8.463, 9.884, 10.477], [7.51, 6.721, 8.059], [4.508, 1.939, 8.194], [8.569, 0.456, 6.671], [0.649, 10.416, 13.393], [1.896, 7.364, 13.453], [5.689, 4.797, 7.586], [8.881, 9.211, 13.537], [2.621, 10.382, 6.277], [6.006, 6.187, 8.358], [9.541, 4.578, 6.681], [8.461, 1.982, 7.186], [5.698, 6.214, 12.56], [5.814, 5.991, 9.936], [0.651, 7.914, 12.623], [9.264, 9.726, 7.46], [3.035, 3.771, 12.103], [3.372, 3.103, 15.065], [1.624, 3.633, 7.286], [3.399, 0.275, 13.102], [10.26, 9.295, 12.649], [5.227, 0.574, 6.025], [6.466, 3.913, 11.555], [0.638, 4.596, 6.422], [1.424, 3.972, 12.075], [5.017, 7.252, 7.637], [3.284, 7.229, 12.668], [4.806, 7.346, 13.246], [9.304, 4.631, 8.314], [4.519, 5.859, 5.488], [5.155, 7.275, 6.011], [0.322, 10.137, 7.505], [9.902, 7.046, 15.284], [5.762, 1.16, 12.515], [6.736, 7.377, 5.627], [7.166, 7.412, 15.017], [4.384, 8.617, 5.59], [4.37, 9.854, 8.136], [10.303, 4.398, 15.543], [9.687, 3.754, 10.754], [10.317, 4.018, 12.236], [8.979, 3.137, 6.164], [3.527, 3.818, 13.645], [10.008, 3.449, 9.199], [3.403, 2.323, 11.541], [9.905, 5.361, 13.076], [3.529, 3.281, 21.833], [2.022, 6.972, 19.225], [8.773, 1.87, 21.348], [3.532, 1.909, 23.307], [1.782, 4.399, 21.531], [7.173, 0.435, 19.659], [0.031, 3.284, 21.828], [7.175, 3.141, 19.672], [5.49, 1.868, 19.221], [0.056, 7.968, 19.578], [5.278, 1.87, 21.347], [3.527, 7.169, 23.278], [1.544, 2.676, 17.592], [2.175, 10.483, 18.571], [4.854, 10.629, 18.388], [1.784, 9.656, 21.519], [5.142, 6.868, 19.199], [2.031, 2.097, 15.091], [7.03, 4.729, 23.352], [9.014, 5.55, 18.012], [3.526, 4.727, 23.353], [0.033, 8.539, 21.799], [5.278, 5.877, 22.917], [8.778, 4.396, 21.536], [1.568, 6.013, 14.289], [3.536, 9.965, 23.337], [8.783, 0.614, 22.925], [2.173, 10.548, 14.564], [5.278, 4.397, 21.541], [0.032, 4.729, 23.346], [7.033, 8.536, 21.803], [3.327, 4.293, 18.15], [0.029, 7.169, 23.271], [5.275, 7.124, 21.325], [3.424, 2.646, 19.576], [8.592, 7.16, 19.122], [5.287, 9.654, 21.522], [1.782, 7.129, 21.321], [3.41, 9.887, 16.339], [3.728, 5.517, 19.808], [7.027, 1.911, 23.308], [0.034, 9.966, 23.337], [0.032, 1.91, 23.298], [6.738, 9.786, 17.968], [3.534, 8.536, 21.801], [7.027, 7.169, 23.28], [7.218, 4.261, 17.716], [3.597, 8.238, 19.67], [9.017, 2.869, 17.495], [6.871, 5.826, 19.169], [8.774, 7.125, 21.322], [7.036, 9.966, 23.342], [6.213, 5.563, 16.621], [1.462, 5.182, 18.574], [7.012, 10.044, 15.949], [1.781, 5.877, 22.91], [6.883, 8.315, 19.565], [7.027, 3.283, 21.834], [-0.065, 3.038, 19.718], [3.255, 7.919, 16.326], [8.78, 5.877, 22.912], [3.655, 6.412, 17.653], [1.606, 7.978, 17.455], [5.285, 0.615, 22.926], [1.786, 1.872, 21.346], [8.681, 1.751, 19.218], [8.782, 9.654, 21.52], [1.785, 0.615, 22.923], [6.91, 1.456, 17.577], [1.492, 1.66, 19.34], [6.419, 1.502, 15.572], [2.208, 8.447, 14.652], [7.35, 8.967, 11.186], [4.621, 6.973, 14.937], [1.306, 1.717, 16.415], [6.943, 9.859, 12.816], [8.708, 8.696, 17.649], [3.232, 4.223, 16.18], [7.764, 1.402, 14.102], [4.548, 2.028, 15.348], [9.057, 2.775, 15.038], [-0.014, 4.228, 17.684], [0.366, 9.537, 17.905], [10.247, 0.484, 19.147], [8.624, 8.542, 15.428], [7.297, 3.342, 15.73], [3.481, 10.33, 17.819], [7.511, 2.35, 12.123], [0.617, 0.349, 16.276], [5.522, 8.022, 17.175], [5.269, 3.522, 18.045]]}, "run_times": ["melt and quench of 2 cells with the learned potential PET-MAD, 64 runs (163 atoms): 2,626 to 5,977 s each on 4 vCPUs (AMD EPYC, Intel Xeon).", "r²SCAN relaxation, 128 runs (163 atoms): 97 to 1,027 s each on 16 vCPUs (AMD EPYC, Intel Xeon).", "HSE06 single point, 4 runs (163 atoms): 608 to 987 s each on 16 vCPUs (AMD EPYC, Intel Xeon)."]}